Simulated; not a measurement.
{"formula": "VPd6In", "space_group": "P4/mmm", "property": "surface energy and work function", "of": {"face": "(1 0 1)", "termination": "half a plane of PdIn, with Pd at 0.84 Å beneath it as cut"}, "method": {"name": "r²SCAN on a slab", "program": "dft", "known_error": "In our r²SCAN tests on four faces of Fe and Ni, work functions were 0.25 to 1.0 eV too low, and Fe's mean surface energy matched measurement; other magnets' are untested."}, "notes": ["The slab was started in the crystal's magnetic order, and no other was tried at the face.", "The surface stress is rough: in our test on one face of a metal, it went from 0.8 to 1.9 N/m with the mesh and the thickness.", "The moments are sizes, for each element's outermost atoms, however deep those lie. Each is within a sphere whose radius is about 0.4 of its atom's shortest bond, so a change in that bond at the face changes the value by that alone.", "The cut leaves half of one plane on each side, and a face that ends in a whole plane can have very different values.", "The slab is bare and stoichiometric. A learned potential (PET-OMat) chose its cut and starting positions, from which r²SCAN relaxed it. A reconstruction may have been missed, and no other thickness was tried.", "The remaining notes are on the crystal's structure and ground state.", "r²SCAN can give a metal moments that are too large, or that the real one lacks, and can choose the wrong order."], "values": {"surface_energy_J_per_m2": 1.82, "work_function_eV": 4.43, "tensile_surface_stress_averaged_over_directions_N_per_m": 1.8, "outer_atoms_move_out_from_slab_middle_A": {"In": -0.11, "Pd": -0.17}, "moment_within_spheres_of_topmost_atoms_μB": {"V": 1.5}, "their_moment_within_spheres_in_the_crystal_μB": {"V": 1.59}}, "structure": {"cell": {"a": 3.926, "c": 7.909}, "sites": [["V", "1a", 0, 0, 0], ["Pd", "1c", 0.5, 0.5, 0], ["Pd", "1d", 0.5, 0.5, 0.5], ["Pd", "4i", 0, 0.5, 0.2381], ["In", "1b", 0, 0, 0.5]], "relaxed_in": "r²SCAN", "starting_structure": "a calculated one from the Alexandria database", "slab": {"atoms": 48, "thickness_A": 10.6, "surface_cell": {"a": 7.85, "b": 8.83, "gamma": 90.0}}}, "ground_state": {"method": "r²SCAN", "program": "dft", "energy_above_hull_meV_per_atom": 0, "magnetic_order": "antiferromagnetic"}, "notes_on_the_results": {"notes": ["The cut breaks 28.8 Pd–Pd (2.72 to 2.85 Å), 17.3 Pd–In (2.78 to 2.85 Å) and 11.5 V–Pd (2.72 to 2.78 Å) bonds per nm², for the two new faces together.", "Another cut of this face gives 1.81 J/m², as the mean of its two sides."]}, "run_times": {"this_property": ["The learned potential PET-OMat, first guess at the structure, which DFT may not use (16 atoms): 14 s on 4 vCPUs (AMD EPYC).", "The learned potential PET-OMat, screening and relaxations of candidate slabs, 3 runs (at most 96 atoms): from 35 s (1 face) to 2.0 min (12 faces) on 16 vCPUs (Intel Xeon), summing to 4.1 min.", "r²SCAN relaxation in a fixed cell, 5 runs (spin-polarised, cell with vacuum): from 66 s (32 atoms, 49 k-points, 4 steps) to 11 min (48 atoms, 25 k-points, 5 steps) on 16 vCPUs (Intel Xeon), summing to 34 min.", "r²SCAN single point, 8 runs (spin-polarised): from 2.0 min (16 atoms, 833 k-points) to 10 min (48 atoms, 49 k-points, cell with vacuum) on 16 vCPUs (Intel Xeon), summing to 45 min.", "Together these used 22 vCPU-hours.", "These runs were for 5 cuts of its faces together."]}}